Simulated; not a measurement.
{"formula": "Hf2RhPd5", "space_group": "Pbam", "property": "optical response and colour of a metal", "method": {"name": "r²SCAN", "program": "dft", "known_error": "In our tests on 21 metals, its reflectance near 633 nm missed the measured one by 4 percentage points in the median, but by 19 to 28 in copper, TiN and AuAl₂, and in an earlier test by 38 in VN."}, "notes": ["The spectrum is that of independent particles, without local fields or spin–orbit coupling. The free electrons' damping isn't calculated, but taken as 0.1 eV. The transitions between bands are smeared by 0.1 eV, and their lifetimes, which would smooth peaks and dips, are left out.", "A reflectance is a flat surface's at normal incidence, and the colour is that of its mirror reflection in daylight. They and ε are means over polarisations. The film is free-standing and has that mean ε, and the sunlight is AM1.5G. The sphere is far smaller than the wavelength, and a value for a range is a mean over photon energy.", "The lowest plasmon is taken as the first energy at which ε₁ rises through zero with an ε₂ under 2, or under 5 if that zero is sharp. The strongest peak of energy loss can lie far higher. Over 8 eV ε₁ often grazes zero, so the plasmon can be many eV wide, and another zero could have counted. Its energy hasn't been tested against measurement."], "values": {"unscreened_plasma_energy_of_free_electrons_eV": 3.71, "least_unscreened_plasma_energy_over_polarisations_eV": 3.54, "polarisation_of_plasmon_and_onset": "none, as they are those of the mean ε", "lowest_plasmon_eV": 9.81, "interband_onset_eV": null, "reflectance_percent": {"450 nm": 62, "550 nm": 59, "633 nm": 55, "650 nm": 54}, "permittivity_at_633_nm": {"ε1": 29, "ε2": 26}, "interband_ε2": {"0.5 eV": 15, "0.75 eV": 5.8, "1 eV": 4.2, "1.25 eV": 8.0, "1.5 eV": 11, "2 eV": 28, "3 eV": 28, "5 eV": 9.0}, "colour_CIELAB": {"L*": 81, "a*": -1, "b*": -3, "C*": 3}, "sunlight_absorbed_by_an_opaque_piece_percent": 47, "daylight_through_a_10_nm_film_percent": 11, "width_of_hyperbolic_range_eV": 0.0, "absorption_of_a_small_sphere_in_water_um2_per_um3": {"400 to 700 nm": 6.5, "700 to 1350 nm": 2.0}, "mean_interband_ε2_from_800_to_2500_nm": 7.5}, "structure": {"cell": {"a": 5.639, "b": 11.279, "c": 3.934}, "sites": [["Hf", "4g", 0.2356, 0.1203, 0], ["Rh", "2b", 0, 0, 0.5], ["Pd", "2d", 0, 0.5, 0.5], ["Pd", "4g", 0.2424, 0.3734, 0], ["Pd", "4h", 0.0114, 0.7495, 0.5]], "relaxed_in": "r²SCAN", "starting_structure": "a calculated one from the Alexandria database"}, "ground_state": {"method": "r²SCAN", "program": "dft", "energy_above_hull_meV_per_atom": 0, "magnetic_order": "none"}, "notes_on_the_results": {"notes": ["The free electrons' plasma energy is 3.71 eV (3.9 along a, 3.5 along b and 3.7 along c). The mean ε₁ first rises through zero at 0.81 eV, but with an ε₂ of 7.5 that is too damped to count as a plasmon. The lowest zero that is sharp, or has little loss, is the plasmon at 9.81 eV.", "Up to 8 eV, the mean ε₂ of the transitions between bands has a local peak of 37 at 2.3 eV. It is already over 1 at 0.3 eV, the lowest energy that is looked at, so no onset is given. A clear window, in which it stays under 1 just above the plasmon, is looked for only where the plasmon lies under 5 eV.", "Between 0.5 and 5 eV, a small sphere of it in water absorbs with its most prominent peak at 0.79 eV, where its cross-section for each volume is 10 μm² per μm³ and ε is −1.7 + 7.2i for the polarisation that absorbs most. By 5 eV that cross-section has risen further, to 55. The sphere's plasmon needs ε₁ near −3.5 and a small ε₂.", "From 2.73 eV to 2.86 eV, ε₁ is negative for one polarisation and positive for another. But to count as hyperbolic it has to be larger in size than ε₂ in both, and no such range is 0.05 eV wide. Within that stretch it comes nearest at 2.81 eV, where ε is −2.4 + 33i along a, −1.1 + 31i along b and 2.9 + 36i along c."]}, "run_times": {"this_property": ["r²SCAN single point with independent-particle optics (16 atoms, 240 k-points, 120-point k-mesh for the optics, 316 bands, k·p interpolation between the k-points): 13 min on 4 vCPUs (Intel Xeon)."]}}